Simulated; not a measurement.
{"formula": "C22H40N4", "space_group": "P-1", "property": "band gap", "method": {"name": "HSE06, without phonons or spin–orbit coupling, but for the values that name the coupling", "program": "dft", "known_error": ""}, "notes": ["HSE06's band edges were sought on its k-mesh, at points where the ground state's bands lie at or near their edges, and where its own levels pointed to a narrower gap. So a place that symmetry doesn't fix is usually taken from those bands, and is only rough.", "Coordinates of k are in the reciprocal axes of the conventional cell."], "structure": {"cell": {"a": 6.338, "b": 7.64, "c": 11.317, "alpha": 85.09, "beta": 76.1, "gamma": 73.85}, "sites": [["C", "2i", -0.0205, 0.3821, 0.2279], ["C", "2i", 0.0213, 0.8223, 0.3138], ["C", "2i", 0.0724, 0.9048, 0.1053], ["C", "2i", 0.1555, 0.9902, 0.8844], ["C", "2i", 0.1627, 0.7351, 0.4052], ["C", "2i", 0.1672, 0.3581, 0.1133], ["C", "2i", 0.2422, 0.4957, 0.7949], ["C", "2i", 0.2285, 0.8961, 0.9826], ["C", "2i", 0.3254, 0.8438, 0.416], ["C", "2i", 0.3846, 0.2278, 0.1339], ["C", "2i", 0.471, 0.7607, 0.5064], ["H", "2i", 0.0422, 0.7523, 0.7388], ["H", "2i", 0.068, 0.0359, 0.6597], ["H", "2i", 0.0294, 0.4384, 0.2996], ["H", "2i", 0.1113, 0.2466, 0.6821], ["H", "2i", 0.0511, 0.7238, 0.4945], ["H", "2i", 0.1144, 0.3063, 0.0409], ["H", "2i", 0.2248, 0.3602, 0.8273], ["H", "2i", 0.1969, 0.491, 0.0823], ["H", "2i", 0.2721, 0.9835, 0.7967], ["H", "2i", 0.2265, 0.9827, 0.4427], ["H", "2i", 0.2954, 0.5534, 0.8643], ["H", "2i", 0.2562, 0.5958, 0.3771], ["H", "2i", 0.3773, 0.4782, 0.7129], ["H", "2i", 0.3575, 0.0938, 0.1649], ["H", "2i", 0.3671, 0.7454, 0.5969], ["H", "2i", 0.4211, 0.3745, 0.5218], ["H", "2i", 0.4194, 0.1555, 0.4852], ["H", "2i", 0.4323, 0.8566, 0.3257], ["H", "2i", 0.4393, 0.2785, 0.2065], ["H", "2i", 0.472, 0.7355, 0.0563], ["N", "2i", 0.1616, 0.8159, 0.192], ["N", "2i", 0.4392, 0.7922, 0.976]], "relaxed_in": "r²SCAN+rVV10", "starting_structure": "a measured one from the Crystallography Open Database"}, "values": {"band_gap_eV": 2.72, "gap_type": "indirect, but nearly direct", "valence_top_at": "near k = (0.3, −0.17, 0.33)", "conduction_bottom_at": "zone-boundary point k = (0.5, 0.5, 0)", "least_direct_gap_eV": 2.74, "least_direct_gap_at": "zone-boundary point k = (0.5, 0, 0)", "band_gap_with_spin_orbit_eV": 2.72}, "ground_state": {"method": "r²SCAN+rVV10", "program": "dft", "energy_above_hull_meV_per_atom": 94, "band_gap_eV": 2.0, "magnetic_order": "none"}, "notes_on_the_results": {"notes": ["Spin–orbit coupling doesn't change the gap in r²SCAN on this structure, and so is taken not to change HSE06's.", "The remaining notes are on the crystal's structure and ground state.", "Its volume ends 8% smaller than in the measured structure from which it began. The calculation leaves out thermal and zero-point expansion."]}, "run_times": {"this_property": ["HSE06 single point with band energies (66 atoms, 18 k-points, bands at 7 k-points): 28 s on 32 vCPUs (AMD EPYC).", "r²SCAN single point, 2 runs (66 atoms): 5 s (18 k-points) and 19 s (90 k-points) on 16 vCPUs (AMD EPYC).", "r²SCAN single point with band energies, 2 runs (66 atoms, 18 k-points): 16 s (bands at 92 k-points) and 18 s (bands at 85 k-points) on 16 vCPUs (AMD EPYC).", "r²SCAN+SOC single point with band energies (66 atoms, 18 k-points, with a search for the band edges over many further k-points): 25 s on 16 vCPUs (AMD EPYC).", "Together these used 37 vCPU-minutes.", "Of these, the runs added for a study of the band edges with spin–orbit coupling (methods run: r²SCAN, r²SCAN+SOC) used 22 vCPU-minutes.", "A calculation may also rest on runs that weren't added for it."]}}